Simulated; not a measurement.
{"formula": "Zr3Ni4Sb2As2", "space_group": "I-42m", "property": "spin–orbit splittings at the band edges", "method": {"name": "r²SCAN with spin–orbit coupling", "program": "dft", "known_error": "In our tests on 11 semiconductors with no atom heavier than tellurium, r²SCAN's split-off energies were typically 5% under the measured ones (in Carrier and Wei, arXiv:cond-mat/0403409), while its gaps are usually too narrow, and its spin splittings have had only one test against measurement (Sakano et al., arXiv:1205.3005)."}, "notes": ["The bands, and so the gap, were made self-consistent with spin–orbit coupling, with no atom moved.", "Coordinates of k are in the reciprocal axes of the conventional cell."], "caution": "Some of these results are doubtful; see the notes after them.", "values": {"r²SCAN_gap_without_the_coupling_eV": 0.6, "r²SCAN_gap_with_the_coupling_eV": 0.59, "valence_top_at": "Γ", "conduction_bottom_at": "zone-boundary point k = (0, 0, 1)", "valence_split_off_energy_eV": 0.083, "valence_spin_splitting_meV": 0, "valence_spin_splitting_coefficient_α_eV_Å": 0.05, "conduction_spin_splitting_meV": 0, "conduction_spin_splitting_coefficient_α_eV_Å": 0.13}, "structure": {"cell": {"a": 5.995, "c": 11.486}, "sites": [["Zr", "2a", 0, 0, 0], ["Zr", "4d", 0, 0.5, 0.25], ["Ni", "8i", 0.2433, 0.2433, 0.1225], ["Sb", "4e", 0, 0, 0.2653], ["As", "4c", 0, 0.5, 0]], "relaxed_in": "r²SCAN", "starting_structure": "a calculated one from the Open Quantum Materials Database"}, "ground_state": {"method": "r²SCAN", "program": "dft", "energy_above_hull_meV_per_atom": 70, "magnetic_order": "none"}, "notes_on_the_results": {"notes": ["Without the coupling, the valence edge at Γ has three levels within 62 meV. With it, the second pair of levels there lies 43 meV lower than the first, and the third 116 meV lower. That fits one threefold level which the crystal field has split, with a split-off energy of 83 meV, though the levels' orbitals weren't examined.", "Without the coupling, the conduction edge at the zone-boundary point k = (0, 0, 1) has three levels within 144 meV. With it, the second pair of levels there lies 124 meV higher than the first, and the third 164 meV higher. The closest fit to one threefold level has a split-off energy of 51 meV. That doesn't count as a value, since unrelated levels can fit an energy so far under their spread by chance.", "Spins at the valence edge: the band's two branches lie within 1 meV of each other. Near Γ they part by 2αk, with a linear coefficient α of 0.05 eV Å across [0 0 1] and next to nothing along it. The spins turn the opposite way to k as k goes round the point, in Dresselhaus's pattern. Their component along any one axis makes up at most 50% of their squared length, with each direction of k weighted by its splitting squared. Rashba's pattern makes up 0% of the spins' squared length, with the same weights.", "Spins at the conduction edge: the band's two branches lie within 1 meV of each other. Near the zone-boundary point k = (0, 0, 1) they part by 2αk, with a linear coefficient α of 0.13 eV Å across [0 0 1] and next to nothing along it. The spins turn the opposite way to k as k goes round the point, in Dresselhaus's pattern. Their component along any one axis makes up at most 50% of their squared length, with each direction of k weighted by its splitting squared. Rashba's pattern makes up 0% of the spins' squared length, with the same weights.", "The remaining notes are on the crystal's structure and ground state.", "Without spin–orbit coupling, a narrow gap in r²SCAN of a compound of Sb, Te, Hg or Tl can be too wide as well as too narrow."]}, "run_times": {"this_property": ["r²SCAN+SOC single point with band energies (11 atoms, 75 k-points, with a search for the band edges over many further k-points): 37 s on 16 vCPUs (AMD EPYC)."]}}